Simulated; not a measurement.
{"formula": "MnO(OH)", "space_group": "P2_1/c", "property": "electric field gradients and quadrupole couplings", "method": {"name": "r²SCAN+U (U = 1.7 eV on Mn)", "program": "dft", "known_error": "In our tests on 74 crystals, none a known magnet or with a U, 83 quadrupole couplings lay typically 10% from the measured ones, but small ones can be far off, and in four salts with nearly degenerate d orbitals Fe's Mössbauer splittings were mostly 1.6 to 3 times too large."}, "notes": ["The gradients are for atoms at rest. Vzz is the tensor's principal value of largest size. A coupling is the size of eQVzz/h, for the isotope's tabulated quadrupole moment Q (Stone, IAEA, INDC(NDS)-0833, 2021). A site's number counts its element's sites in the structure's order.", "Our tests had no ²H. Where water or a CH₃, NH₃ or NH₄ group turns, a measured coupling is an average, and can be far smaller.", "The remaining notes are on the crystal's structure and ground state.", "In our tests on oxides, the gap in r²SCAN with a U missed measured ones by 0.5 eV on average, and was about as often too wide as too narrow.", "r²SCAN+U can choose the wrong magnetic order, or give one to a crystal that really has none."], "caution": "The crystal's structure or ground state is in some doubt; see the notes after the results.", "values": {"sites": {"Mn": {"Vzz_1e21_V_per_m2": 1.9, "asymmetry": 0.38, "isotope": "55Mn", "quadrupole_coupling_size_MHz": 15.2, "highest_NQR_line_MHz": 4.43}, "O1": {"Vzz_1e21_V_per_m2": -5.14, "asymmetry": 0.3, "isotope": "17O", "quadrupole_coupling_size_MHz": 3.18, "highest_NQR_line_MHz": 0.939}, "O2": {"Vzz_1e21_V_per_m2": 6.45, "asymmetry": 0.39, "isotope": "17O", "quadrupole_coupling_size_MHz": 3.99, "highest_NQR_line_MHz": 1.16}, "H": {"Vzz_1e21_V_per_m2": 2.34, "asymmetry": 0.01, "isotope": "2H", "quadrupole_coupling_size_MHz": 0.162, "highest_NQR_line_MHz": 0.122}}}, "structure": {"cell": {"a": 5.308, "b": 5.3, "c": 5.315, "beta": 114.16}, "sites": [["Mn", "4e", 0.2362, 0.012, 0.2463], ["O", "4e", 0.1252, 0.1253, 0.8798], ["O", "4e", 0.3746, 0.6228, 0.1285], ["H", "4e", 0.2816, 0.5253, 0.2307]], "relaxed_in": "r²SCAN+U (U = 1.7 eV on Mn)", "starting_structure": "a measured one from the Crystallography Open Database"}, "ground_state": {"method": "r²SCAN+U", "program": "dft", "energy_above_hull_meV_per_atom": 0, "magnetic_order": "antiferromagnetic"}, "notes_on_the_results": {"notes": ["By Löwdin's projections, Mn's d orbitals hold 5.03 electrons, and dxy + dx²−y² − (dxz + dyz)/2 − dz² is +0.20, with z along the axis of Vzz. These counts move charge from anions to cations, so they compare only between sites with like neighbours, and to about 0.03 electron. A positive imbalance makes Vzz more positive, but uneven p orbitals, which aren't counted, often outweigh it.", "The gradients are those of the magnetic state, whose order, uneven filling of the orbitals or slight distortion can give a site a gradient or an asymmetry that the structure's symmetry forbids. Where it makes a site's atoms differ, the largest is given. Vzz runs from +1.82 to +1.90 at Mn. An NQR line leaves out the hyperfine field of that order, which would split it.", "The remaining notes are on the crystal's structure and ground state.", "In its magnetic order, a distortion shifts atoms by up to 0.02 Å, which is averaged out in the structure that is given.", "The electrons with a U may settle in several states, and this is the lowest that a search found in this cell."]}, "run_times": {"this_property": ["r²SCAN+U single point with electric field gradients (32 atoms, 160 k-points, spin-polarised): 57 s on 16 vCPUs (AMD EPYC).", "r²SCAN+U single point (32 atoms, 160 k-points, spin-polarised): 99 s on 16 vCPUs (AMD EPYC).", "Together these used 42 vCPU-minutes."]}}